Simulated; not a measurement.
{"formula": "MgCdZn2Se4", "space_group": "I-42m", "property": "point defect", "of": {"defect": "F on Se's site"}, "method": {"name": "HSE06 supercell at one k-point, with the atoms held where r²SCAN+rVV10 left them after a search in PBEsol, and corrected for its size", "program": "VASP 6.6.1, with our DFT code for the band gap and the permittivities, and pydefect 0.10.1 for the correction"}, "notes": ["Charges from +1 to −1 were calculated, in a supercell of 48 atoms whose images lie 10.9 Å apart. There, at one mean-value k-point, away from Γ, VASP relaxed twelve defect structures with PBEsol, and then, with r²SCAN+rVV10, the best at each charge that the defect held. A relaxation stops, often at its first step in the second functional, once it is predicted to gain under 4 meV more in the first or 8 meV in the second, and that gain is counted. One that runs out of steps may have up to 50 meV left. The size correction (after Kumagai and Oba) uses a static permittivity of 8.7 to 8.8 by axis.", "Only the nearest neighbours are listed, so longer bonds may be left out.", "The remaining notes are on the crystal's structure and ground state.", "The gap in r²SCAN+rVV10 is typically 20 to 30% too narrow, by our tests."], "caution": "Some of these results are doubtful; see the notes after them.", "structure": {"cell": {"a": 5.795, "c": 11.774}, "sites": [["Mg", "2a", 0, 0, 0], ["Cd", "2b", 0, 0, 0.5], ["Zn", "4d", 0, 0.5, 0.25], ["Se", "8i", 0.2438, 0.2438, 0.1343]], "relaxed_in": "r²SCAN+rVV10", "starting_structure": "a calculated one from the Alexandria database"}, "values": {"host_band_gap_eV": 2.43, "stable_charges": [1, -1], "transition_levels": [{"charges": "+1/-1", "above_valence_band_eV": 2.14, "below_conduction_band_eV": 0.29}]}, "ground_state": {"method": "r²SCAN+rVV10", "program": "our DFT code", "energy_above_hull_meV_per_atom": 22, "magnetic_order": "none"}, "notes_on_the_results": {"notes": ["VASP then ran HSE06 on four of the defect's structures and on the perfect cell, with the atoms held. Those are the states that were stable in r²SCAN or might become so, and the hybrid hasn't tested any other charge. The valence-band top is the perfect cell's highest level, moved by r²SCAN's step from its k-point to the true top, and the gap of 2.4 eV is HSE06's by our DFT code.", "As the Fermi level rises through the gap, the defect's charge goes from +1 to −1. (+1/−1) lies 2.14 eV above the valence-band top and 0.29 eV below the conduction-band bottom. It takes more than one electron at once (negative U), and there the charge 0 lies 0.26 eV higher by a hydrogen-like estimate.", "Counting from the valence-band top, the study from r²SCAN+rVV10's energies, in the same gap, has (+1/−1) at 1.93 eV.", "At a charge of +1, it has 1 Mg at 1.87 Å and 1 Cd at 2.28 Å, where Se had 2 Zn at 2.46 Å, 1 Mg at 2.55 Å and 1 Cd at 2.63 Å (of which 2 Zn are now 3.23 to 3.64 Å away), and lies 0.7 Å off the site. At a charge of −1, it has 1 Mg at 1.89 Å, 1 Zn at 2.01 Å and 1 Cd at 2.77 Å, where Se had 2 Zn at 2.46 Å, 1 Mg at 2.55 Å and 1 Cd at 2.63 Å (of which 1 Zn is now 3.38 Å away), and lies 1.4 Å off the site, and one Cd atom has moved 1.0 Å towards the defect's site.", "HSE06 often makes so wide a gap too narrow, by a few tenths of an eV or, in the widest, by over 2 eV, so levels may lie further from one edge or both than is given, and one just inside the true gap may be missed."], "on_the_method": {"known_error": "Twenty donors' levels were 0.13 eV from measured ones on average, but the eight deeper than 0.1 eV were 0.3 off and the worst 1.2."}}, "run_times": {"this_property": ["Our DFT code, r²SCAN single point, 2 runs (8 atoms): 9 s (75 k-points) and 13 s (200 k-points) on 4 vCPUs (AMD EPYC).", "Our DFT code, r²SCAN single point with band energies, 2 runs (8 atoms, 75 k-points): 9 s (bands at 3 k-points) and 21 s (bands at 49 k-points) on 4 vCPUs (AMD EPYC).", "Our DFT code, HSE06 single point with band energies (8 atoms, 75 k-points, bands at 1 k-point): 51 s on 16 vCPUs (AMD EPYC).", "Our DFT code, r²SCAN single point with band energies (8 atoms, 5×5×5 k-mesh, bands at 4 k-points): 11 s on 4 vCPUs (AMD EPYC).", "Our DFT code, r²SCAN DFPT Γ-point phonons, permittivity and Born charges with their ground state (8 atoms, 75 k-points, 6×6×6 k-mesh for the density and further k-points of its own for the field's response): 40 s on 16 vCPUs (AMD EPYC).", "pydefect, finite-size charge corrections, 17 runs: 1 to 4 s each on 4 vCPUs, summing to 43 s.", "Its runs, timed or not, include those on the perfect crystal, and the semilocal search for the defect's structures."]}}